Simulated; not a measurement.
{"formula": "HfNiCu", "space_group": "I4mm", "property": "optical response and colour of a metal", "method": {"name": "r²SCAN", "program": "dft", "known_error": "In our tests on 21 metals, its reflectance near 633 nm missed the measured one by 4 percentage points in the median, but by 19 to 28 in copper, TiN and AuAl₂, and in an earlier test by 38 in VN."}, "notes": ["The spectrum is that of independent particles, without local fields or spin–orbit coupling. The free electrons' damping isn't calculated, but taken as 0.1 eV. The transitions between bands are smeared by 0.1 eV, and their lifetimes, which would smooth peaks and dips, are left out.", "A reflectance is a flat surface's at normal incidence, and the colour is that of its mirror reflection in daylight. They and ε are means over polarisations. The film is free-standing and has that mean ε, and the sunlight is AM1.5G. The sphere is far smaller than the wavelength, and a value for a range is a mean over photon energy. The dip is the lowest clear local minimum from 390 to 750 nm, and its place is only rough.", "r²SCAN puts the filled d bands of Cu too high, so any transitions from them begin too low, in a true metal by some tenths of an eV.", "The lowest plasmon is taken as the first energy at which ε₁ rises through zero with an ε₂ under 2, or under 5 if that zero is sharp. The strongest peak of energy loss can lie far higher. Over 8 eV ε₁ often grazes zero, so the plasmon can be many eV wide, and another zero could have counted. Its energy hasn't been tested against measurement."], "structure": {"cell": {"a": 3.259, "c": 8.112}, "sites": [["Hf", "2a", 0, 0, 0], ["Ni", "2a", 0, 0, 0.3381], ["Cu", "2a", 0, 0, 0.676]], "relaxed_in": "r²SCAN", "starting_structure": "a calculated one from the Alexandria database"}, "values": {"unscreened_plasma_energy_of_free_electrons_eV": 4.4, "least_unscreened_plasma_energy_over_polarisations_eV": 3.82, "polarisation_of_plasmon_and_onset": "across c", "lowest_plasmon_eV": 13.43, "interband_onset_eV": 0.42, "reflectance_percent": {"450 nm": 45, "550 nm": 48, "633 nm": 44, "650 nm": 43}, "permittivity_at_633_nm": {"ε1": 15, "ε2": 14}, "dip_in_reflectance": {"wavelength_nm": 440, "reflectance_percent": 44}, "interband_ε2": {"0.5 eV": 2.9, "0.75 eV": 13, "1 eV": 20, "1.25 eV": 12, "1.5 eV": 8.6, "2 eV": 14, "3 eV": 18, "5 eV": 11}, "colour_CIELAB": {"L*": 74, "a*": -4, "b*": 1, "C*": 4}, "sunlight_absorbed_by_an_opaque_piece_percent": 53, "daylight_through_a_10_nm_film_percent": 23, "width_of_hyperbolic_range_eV": 0.0, "absorption_of_a_small_sphere_in_water_um2_per_um3": {"400 to 700 nm": 8.7, "700 to 1350 nm": 6.5}, "mean_interband_ε2_from_800_to_2500_nm": 13}, "ground_state": {"method": "r²SCAN", "program": "dft", "energy_above_hull_meV_per_atom": 45, "magnetic_order": "none"}, "notes_on_the_results": {"notes": ["The free electrons' plasma energy is 4.40 eV (4.7 across c and 3.8 along c). The plasmon is given for light polarised across c, where the crystal conducts best. That polarisation's ε₁ first rises through zero at 0.76 eV, but with an ε₂ of 21 that is too damped to count as a plasmon. The lowest zero that is sharp, or has little loss, is the plasmon at 13.43 eV.", "Up to 8 eV, the mean ε₂ of the transitions between bands has local peaks of 23 at 0.9 eV, 20 at 2.4 eV and 23 at 3.3 eV. For light polarised across c, the ε₂ of the transitions between bands first reaches 1 at 0.42 eV. A clear window, in which it stays under 1 just above the plasmon, is looked for only where the plasmon lies under 5 eV.", "At 633 nm, depending on the polarisation, it reflects 42% across c and 47% along c, a contrast of 5 points.", "Between 0.5 and 5 eV, a small sphere of it in water absorbs with its most prominent peak at 1.36 eV, where its cross-section for each volume is 9.2 μm² per μm³ and ε is 0.80 + 11i for the polarisation that absorbs most. By 5 eV that cross-section has risen further, to 49. The sphere's plasmon needs ε₁ near −3.5 and a small ε₂.", "From 0.89 eV to 1.33 eV, ε₁ is negative for one polarisation and positive for another, and that is the widest of several such stretches. But to count as hyperbolic it has to be larger in size than ε₂ in both, and no such range is 0.05 eV wide. Within that stretch it comes nearest at 1.08 eV, where ε is −6.3 + 20i across c and 9.8 + 13i along c.", "The remaining notes are on the crystal's structure and ground state.", "The crystal lies 45 meV per atom above another structure of this formula, one built by analogy with a form of ScNiCu, in space group Cmcm."]}, "run_times": {"this_property": ["r²SCAN single point with independent-particle optics (3 atoms, 1,600 k-points, 800-point k-mesh for the optics, 57 bands, k·p interpolation between the k-points): 54 s on 4 vCPUs (Intel Xeon)."]}}